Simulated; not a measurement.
{"formula": "Li2Sc2USe6", "space_group": "C2/m", "property": "magnetic ordering temperature, exchange couplings and magnons", "method": {"name": "r²SCAN fit to collinear orders' energies, with a classical Monte Carlo", "program": "The DFT code and UppASD 6.0.2", "known_error": "Our tests had too few crystals with such spins to give its error."}, "notes": ["These values belong to the calculated collinear order, which may well not be the real one, and another order would have others.", "The couplings are from the energies of collinear orders, with the relaxed crystal held. 10 runs were made, in cells of up to 22 atoms. The k-meshes have 40 to 50 points. The order's distortion, which is averaged out of the structure, is left out of these runs too. It lowers the calculated order, so the model can understate that order's stability and its ordering temperature.", "The Curie–Weiss temperature is much rougher than an ordering temperature, and can have the wrong sign where couplings compete.", "With the same couplings, quantum spins S would have mean-field and Curie–Weiss temperatures (S + 1)/S times as large as these classical ones.", "The remaining notes are on the crystal's structure and ground state.", "A partly filled 5f shell has several states in r²SCAN, and a calculation can end in one that is up to 0.1 eV per atom above the lowest, with another gap and another ranking of the magnetic orders.", "The ground state's moments on uranium are the spins alone, without the orbital moments that spin–orbit coupling brings. The real moments on uranium, and their order, may be quite different, or they may vanish.", "r²SCAN puts the filled 5f levels of uranium too high and the empty ones too low, so the real gap may be much wider than r²SCAN's.", "r²SCAN can choose the wrong magnetic order, or give one to a crystal that really has none."], "caution": "Some of these results are doubtful; see the notes after them.", "structure": {"cell": {"a": 6.822, "b": 11.926, "c": 6.826, "beta": 109.56}, "sites": [["Li", "4g", 0, 0.1678, 0], ["Sc", "4h", 0, 0.3332, 0.5], ["U", "2c", 0, 0, 0.5], ["Se", "4i", 0.2622, 0, 0.2586], ["Se", "8j", 0.2494, 0.1743, 0.7407]], "relaxed_in": "r²SCAN", "starting_structure": "a calculated one from the Alexandria database"}, "values": {"neel_temperature_K": null}, "ground_state": {"method": "r²SCAN", "program": "dft", "energy_above_hull_meV_per_atom": 21, "magnetic_order": "antiferromagnetic"}, "notes_on_the_results": {"notes": ["Because of the f moments of U, none of the figures below is given as a value.", "They are fitted to E = −Σ J e·e over pairs of unit vectors, so a positive J favours parallel spins. There are 5 couplings, out to 8.8 Å, which take in those of longer bonds. They have as many terms as there are energies, so nothing tests the fit. The spins are U 2.0 μB, by the orders' net moments. Spin–orbit coupling is left out, and the functional describes the f moments of U badly, so what follows may be far from the truth. One of the orders lies 1.0 meV per spin below the calculated order.", "The chief couplings in meV, each with the first atom's number of such neighbours and how their spins lie: U–U +0.36 (2 at 6.82 Å, opposed), +0.04 (2 at 6.82 Å, opposed), −0.16 (4 at 6.87 Å, half opposed), +0.05 (2 at 7.87 Å, parallel), +0.05 (4 at 8.84 Å, half opposed).", "All of one atom's couplings add up to: U −0.69 meV. In such a sum each counts as positive where it favours this order. In the model, parallel spins lie 0.59 meV per spin below this order, with the structure held.", "Cooled in UppASD, the model ends in another collinear order, 1.0 meV per spin below this order. In that state the U–U pairs at 6.82 Å that are opposed in this order have a mean cosine of 0.00, and the U–U pairs at 6.87 Å that are parallel in this order have a mean cosine of −1.00.", "In a classical Monte Carlo (UppASD) the cooled state orders at 3.3 K, against 5.4 K in mean field. That state isn't the collinear order that was calculated. The Curie–Weiss temperature is +1.9 K for these classical spins.", "The remaining notes are on the crystal's structure and ground state.", "In its magnetic order, a distortion strains the crystal by up to 0.3%, which is averaged out in the structure that is given."]}, "run_times": {"this_property": ["r²SCAN single point, 10 runs (22 atoms, spin-polarised): from 19 s (40 k-points) to 74 s (50 k-points) on 16 vCPUs (Intel Xeon), summing to 7.5 min.", "UppASD, classical Heisenberg Monte Carlo temperature scan with the model's ground state (2 spins and 14 couplings per cell, supercells of some thousands of spins): 26 s on 16 vCPUs (AMD EPYC).", "Together these used 2.1 vCPU-hours."]}}